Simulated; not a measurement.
{"formula": "LaVO4", "space_group": "P2_1/c", "property": "an insulator's gap by GW with its levels iterated, and r²SCAN's screening held", "method": {"name": "evGW₀, starting from the crystal as relaxed in r²SCAN", "program": "VASP 6.6.1; our DFT code", "as_run": ["evGW₀, by VASP on top of our DFT code's G₀W₀, on the structure that r²SCAN relaxed in our DFT code, without spin–orbit coupling or phonons. The levels in G are iterated, while the orbitals and the screening stay r²SCAN's. G₀W₀'s gap includes the effect of the self-energy's off-diagonal terms."], "by_quantity": ["band gap, least direct gap: evGW₀"], "in_general": "The quasiparticle levels are put back into the Green's function until they reproduce themselves, while the orbitals and the screening stay r²SCAN's. That suits s and p semiconductors, and fails where r²SCAN's bands are poor. Spin–orbit coupling and phonons are left out. On nine simple solids it missed measured gaps, with phonons' effect removed, by 0.1 eV on average and 0.4 at worst. Those tests extrapolated the basis, where this calculation takes our DFT code's correction for it, and their errors needn't hold where compact d or f levels form a band edge. None of these tests had the self-energy's off-diagonal terms. Our DFT code calculates the first step and VASP the further cycles. Our own scripts extrapolate the first step in k-points, apply our DFT code's correction for the incomplete basis and the effect of its off-diagonal terms, add the cycles' change, and interpolate onto denser bands."}, "caution": "Some of these results are doubtful; see the notes after them.", "values": {"band_gap_by_evGW₀_in_eV": 6.01, "least_direct_gap_by_evGW₀_in_eV": 6.11}, "structure": {"cell": {"a": 6.724, "b": 7.29, "c": 8.4, "beta": 125.73}, "sites": [["La", "4e", 0.1756, 0.1564, 0.2781], ["V", "4e", 0.3138, 0.6649, 0.1988], ["O", "4e", 0.1116, 0.6562, 0.6141], ["O", "4e", 0.1814, 0.0016, 0.7541], ["O", "4e", 0.3424, 0.6054, 0.0181], ["O", "4e", 0.391, 0.2202, 0.1183]], "relaxed_in": "r²SCAN", "starting_structure": "a measured one from the Crystallography Open Database"}, "notes_on_the_results": {"notes": ["evGW₀, by VASP on top of our DFT code's G₀W₀, on the structure that r²SCAN relaxed in our DFT code, without spin–orbit coupling or phonons. The levels in G are iterated, while the orbitals and the screening stay r²SCAN's. G₀W₀'s gap includes the effect of the self-energy's off-diagonal terms.", "Band gap by evGW₀: 6.01 eV, indirect, from the zone-boundary point k = (0.5, 0, 0) to a point near k = (0.33, 0.33, 0.07). The least direct gap is 6.11 eV, at a point near k = (0.33, 0.11, 0.13). Here k is in the reciprocal axes of the conventional cell.", "Between the two edge states r²SCAN gives a gap of 3.94 eV, one step of GW from it gives 5.49 and evGW₀ gives 6.01.", "One step keeps only the share Z of the correction, 0.75 at the top and 0.75 at the bottom.", "Convergence: the first step is our DFT code's, extrapolated in its k-mesh, and with that program's own correction for its incomplete basis, which VASP's cycles lack. The first step also has the self-energy's off-diagonal terms, which let the bands mix and change its gap by −0.02 eV. The cycles lack those too. What the cycles add to it is VASP's, on 6 k-points with the screening cut off at 100 eV. The numerical error is about ±0.29 eV, its largest part from the first step. That error's share from the basis isn't measured for this crystal, but is taken as 40% of G₀W₀'s correction for it, and at least 0.25 eV, with more for the cycles.", "The compact d and f levels of La and V converge very slowly with the basis in GW, so where they form a band edge, the gap rests on our DFT code's correction for that basis, and may be off by a few tenths of an eV. But its accuracy isn't established for V, where the error may be larger. r²SCAN can mix the empty f levels of La with the d levels, which the off-diagonal terms can undo. The weights Z, the gaps between the same states and any remark on the bands' order are for the states before they mix.", "The self-energy's off-diagonal terms, which G₀W₀ usually leaves out, are included here. They change its band gap by −0.02 eV, and that figure may be off by an amount that isn't measured for this crystal."], "on_the_method": {"caveats": ["The compact d and f levels of La and V converge very slowly with the basis in GW, so where they form a band edge, the gap rests on our DFT code's correction for that basis, and may be off by a few tenths of an eV. But its accuracy isn't established for V, where the error may be larger.", "The self-energy's off-diagonal terms, which G₀W₀ usually leaves out, are included here. They change its band gap by −0.02 eV, and that figure may be off by an amount that isn't measured for this crystal.", "The numerical error is about ±0.29 eV, its largest part from the first step. That error's share from the basis isn't measured for this crystal, but is taken as 40% of G₀W₀'s correction for it, and at least 0.25 eV, with more for the cycles."], "uncertainty_of_the_calculation": {"band gap": "0.29 eV"}}}, "run_times": {"this_calculation": ["Our DFT code, G₀W₀@r²SCAN quasiparticle energies with their ground state (24 atoms, 8 k-points, 855 bands, 100 eV screening cutoff): 62 s on 4 vCPUs (AMD EPYC).", "Our DFT code, G₀W₀@r²SCAN quasiparticle energies with their ground state (24 atoms, 20 k-points, 855 bands, 100 eV screening cutoff): 75 s on 16 vCPUs (AMD EPYC).", "Our DFT code, G₀W₀@r²SCAN quasiparticle energies without the basis correction, with their ground state (24 atoms, 20 k-points, 855 bands, 100 eV screening cutoff): 2.3 min on 16 vCPUs (Intel Xeon).", "Our DFT code, G₀W₀@r²SCAN quasiparticle energies with the basis correction, with their ground state (24 atoms, 20 k-points, 610 bands, 101 eV screening cutoff): 2.4 min on 16 vCPUs (Intel Xeon).", "Our DFT code, G₀W₀@r²SCAN quasiparticle energies with the basis correction and off-diagonal terms, with their ground state (24 atoms, 20 k-points, 748 bands, 101 eV screening cutoff): 4.6 min on 16 vCPUs (Intel Xeon).", "Our DFT code, r²SCAN single point with band energies, 2 runs (24 atoms, 36 k-points): 10 s (bands at 2 k-points) and 12 s (bands at 7 k-points) on 4 vCPUs (AMD EPYC)."]}}